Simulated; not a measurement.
{"fragment": "HCOOH", "formula": "CH2O2", "covered_by": "CO*, 12 in the cell, or 10.7 a nm²", "face": "Mo(110)", "about": "Part of a network of reactions for the thermal atomic layer deposition of Mo on itself. The slab was cut from the crystal at rev-vdW-DF2's lattice (a = 3.149 Å), and is 6.7 Å thick, with its lowest 50% of atoms held. In rev-vdW-DF2's tests of this slab with Cl, CO and an adatom, a finer k-mesh than the energies' moved an energy of adsorption by up to 0.03 eV (1.5%), a wider cell (where the site was the same) by 0.02 eV (0.8%), and more held layers by 0.02 eV (0.9%), where the percentages are of those energies' mean size. ", "method": "Plane-wave PAW DFT in our DFT code. rev-vdW-DF2 made the structures and vibrations, from starts that learned potentials proposed, and r²SCAN+rVV10, optB88-vdW and RPBE are single points on those structures. optB88-vdW is close kin to rev-vdW-DF2, so their agreement shows little. RPBE has no dispersion, so it binds large fragments too weakly, to the slab and to each other. A star marks what is adsorbed. Energies are electronic, with no zero-point energy unless they say so. PET-MAD ran with D3 dispersion. The slab is Mo64, with its lowest 32 atoms held, in a cell of 1.12 nm² by 25 Å, with a dipole correction. Its k-mesh is 2×2 shifted for structures and 3×3 for energies, which are extrapolated from a Gaussian smearing of 0.2 eV. Each energy had a search for lower electronic states. rev-vdW-DF2's also tested for a magnet, and the other methods have spin only where it found one. In a bond or a structure the slab's atoms are marked (s) and the layer's (l), and z is from the slab's highest atom under the layer alone. Atoms count as bonded within 1.22 times the sum of their covalent radii plus 0.1 Å, and hollows of different stacking aren't told apart. Wavenumbers are with the slab held still, so by the reduced mass the stretch of a bond to one of its atoms is too low, by up to about half where that atom is much the lighter. The layer is held still too, so the stretch of a heavy atom's bond to one of its light atoms can be several times too low. The layer's copies are spectators, and whatever the equation names is added to them. Every structure has that same count, which stay whole on the slab but are arranged anew, and its energy is taken against the layer alone, as its own search arranged it, which needn't be the lowest way. What is added can squeeze the spectators into the rest of a small cell, which can cost more than on a wide face at this coverage. Only a metal atom that is added, bare or in a complex, may bond to spectators, and not if one of its ligands is their like. Any other bond to one counts as another species, and so as another step. Whether such a layer would form, or last at a process's temperature, isn't tested here.", "the_layer_alone_in_rev-vdW-DF2": {"copies_by_their_bonds": {"C to 1 Mo": 8, "C to 3 Mo": 4}}, "known_errors": ["Against 9 binding energies of H, O and small molecules on Ru, Rh and Ir, derived from measurements, the mean absolute error was 0.33 eV (29% of the mean size) in rev-vdW-DF2, 0.49 (43%) in r²SCAN+rVV10, 0.33 (29%) in optB88-vdW and 0.29 (25%) in RPBE. In rev-vdW-DF2, all of them were too strong. RPBE's error is mostly that of NH₃ and two alkanes, which it binds too weakly or not at all. In rev-vdW-DF2, 7 differences between them of over 0.2 eV (0.61 on average) were 25% off, and 100% had the right sign. So rev-vdW-DF2 missed our pass mark (0.2 eV and 25%, with differences under 50% off and 85% right in sign). Trends between faces are barely tested. No measured case had a halogen, a precursor or a large ligand, or was on Mo or a compound.", "That check is of clean faces. Among spectators only two values were checked, water's binding among O on Ru and CO's barrier to burning among O on Rh (with 0.44 of a layer, against the measured 0.5), and the mean absolute error was 0.18 eV (20% of the mean size) in rev-vdW-DF2, 0.33 (37%) in r²SCAN+rVV10, 0.18 (21%) in optB88-vdW and 0.27 (30%) in RPBE. These are too few for a pass.", "A lower arrangement may exist. A fragment that is no step's reactant has seldom had such a start.", "Of 161 random states and tops on covered faces, a search twice as long from another seed found one lower by over 0.1 eV for 29 (18%), by 1.12 eV at most, and only a higher one for 25. It found one for 1 of the 2 that had none.", "In 14 random cases with no spin in the narrower cells, VASP's r²SCAN+rVV10 gave the saddles' heights over their two ends within 0.008 eV of this program's on average (1.0% of their mean size), and 0.04 eV at worst."], "search": "The learned potential PET-MAD relaxed 72 starts, and then 32 changes to the lowest. Some were set aside, as it broke up (1 start). Another learned potential relaxed the lowest again. DFT relaxed 5 of the proposed structures.", "reaction": "HCOOH(g) → HCOOH*", "its_energy_eV": {"covered": {"rev-vdW-DF2": -0.72, "r²SCAN+rVV10": -1.0, "optB88-vdW": -0.67, "RPBE": 0.69, "range": "1.69 eV, 219% of their mean size (0.33 eV without RPBE)", "signs": "differ, but only by RPBE's"}, "clean": {"rev-vdW-DF2": -1.69, "r²SCAN+rVV10": -1.93, "optB88-vdW": -1.72, "RPBE": -0.67}}, "rise_from_the_clean_face_eV": {"rev-vdW-DF2": 0.97, "r²SCAN+rVV10": 0.93, "optB88-vdW": 1.05, "RPBE": 1.36, "range": "0.43 eV, 40% of their mean size (0.12 eV without RPBE)", "signs": "agree"}, "in_rev-vdW-DF2": {"bonded": "O to 2 Mo", "bonded_on_the_clean_face": "O to 2 Mo; C to 1 Mo; O to 1 Mo", "bonds_to_the_slab_Å": {"O1–Mo(s)": [2.26, 2.28]}, "own_bonds_Å": {"O1–C2": 1.28, "C2–H3": 1.09, "C2–O4": 1.28, "O4–H5": 1.01}, "bader_charge_e": 0.04, "bader_charges_e": {"O1": -1.22, "C2": 1.53, "H3": 0.19, "O4": -1.1, "H5": 0.64}, "work_function_eV": {"the_layer_alone": 6.63, "with_it": 6.25}, "wavenumbers_cm-1": "121 183 204 219 267 310 677 844 1007 1220 1353 1402 1521 2916 3094", "to_the_nearest_spectators_Å": ["H5–O(l) 1.57", "H3–O(l) 2.04", "C2–O(l) 2.55"], "structure_Å": "O1 0.00 0.00 1.81; C2 0.17 0.04 3.07; H3 1.14 0.32 3.48; O4 -0.74 -0.20 3.95; H5 -1.64 -0.45 3.55; Mo(s) -1.32 -0.08 -0.03; Mo(s) 1.39 -0.13 0.01; O(l) -3.02 -0.76 2.86; O(l) 2.88 1.07 2.71; O(l) 1.29 -2.24 2.93"}, "run_times": ["a search for a fragment's layers with the learned potential PET-MAD (104 atoms): 2,762 s on 16 vCPUs (AMD EPYC).", "anneals by molecular dynamics, and relaxations with a learned potential, and not DFT (88 atoms): 91 s on one shared H100.", "relaxations with a learned potential, and not DFT, 2 runs (88 to 93 atoms): 1 to 2 s each on one shared H100.", "rev-vdW-DF2 relaxation of a slab in our DFT code, 9 runs (88 to 93 atoms): 81 to 397 s each on 16 vCPUs (AMD EPYC, Intel Xeon).", "rev-vdW-DF2 single point on a slab in our DFT code, with a search for lower electronic states, 5 runs (88 to 93 atoms): 43 to 844 s each on 16 vCPUs (AMD EPYC, Intel Xeon).", "a search for a fragment's poses with the learned potential PET-MAD (69 atoms): 295 s on 16 vCPUs (AMD EPYC).", "a search for a fragment's poses among spectators with the learned potential PET-MAD (93 atoms): 405 s on 16 vCPUs (Intel Xeon).", "r²SCAN+rVV10 single point on a slab in our DFT code, with a search for lower electronic states, 2 runs (88 to 93 atoms): 211 to 214 s each on 16 vCPUs (AMD EPYC, Intel Xeon).", "optB88-vdW single point on a slab in our DFT code, with a search for lower electronic states, 2 runs (88 to 93 atoms): 65 to 92 s each on 16 vCPUs (AMD EPYC, Intel Xeon).", "RPBE single point on a slab in our DFT code, with a search for lower electronic states, 2 runs (88 to 93 atoms): 53 to 154 s each on 16 vCPUs (AMD EPYC, Intel Xeon).", "rev-vdW-DF2 force constants of an adsorbate by finite differences in our DFT code (93 atoms): 467 s on 16 vCPUs (AMD EPYC)."]}